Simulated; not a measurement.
{"formula": "Y4Sb3Se", "space_group": "Cmmm", "property": "orbital make-up of the electronic states", "method": {"name": "r²SCAN+rVV10, with Löwdin's projections of the states", "program": "our DFT code", "known_error": "In our tests on 61 crystals, our DFT code and VASP agreed within 0.05 eV on a centre and 1 point on a share nine times in ten, but another choice of orbitals often changes a share by 10 to 60% of itself, and typically moves a centre by 0.1 eV, or by 0.3 for an early metal's d and 0.7 for a metal's p."}, "notes": ["Our DFT code projects the states on free atoms' orbitals, made orthogonal by Löwdin's method, and our own script averages over energy, so counts and shares are approximate.", "A shell's centre is the mean energy of the middle 80% of its filled states, over all its element's atoms, and its marks are the means around their 10% and 90% points. Its count includes its share of the bonds, so a formally empty shell has one too.", "Energies are from the Fermi level, and states are counted down to −17 eV. A shell may have gaps between its marks, so its centre is a mean and needn't be a level. Weight in a distant band can pull a mark far out, and the centre too.", "Densities of states are of both spins, and are converged to about 5%, except beside narrow peaks and in dips. Those at the Fermi level are averaged over about 0.1 eV, so beside a steep edge they take in its tail.", "The rest of the states lies in shells that aren't named, such as most elements' outer s, or in no orbital, as between the atoms. Most metals' empty p shells aren't projected on, so their neighbours' counts and shares take in part of that weight.", "The d shell of Y is wide enough to take in part of the neighbours' states, so its weight in the filled states and at the Fermi level can be too high.", "These states are calculated without spin–orbit coupling, which would split Sb 5p and Se 4p."], "values": {"filled_shells": {"Y 4d": {"electrons_per_atom": 2.0, "centre_eV": -3.27, "lower_mark_eV": null, "upper_mark_eV": -1.0}, "Sb 5s": {"electrons_per_atom": 1.5, "centre_eV": -9.76, "lower_mark_eV": -10.3, "upper_mark_eV": -9.0}, "Sb 5p": {"electrons_per_atom": 3.9, "centre_eV": -2.87, "lower_mark_eV": -4.3, "upper_mark_eV": -1.8}, "Se 4p": {"electrons_per_atom": 4.7, "centre_eV": -4.7, "lower_mark_eV": -5.3, "upper_mark_eV": -3.3}}, "states_at_the_fermi_level_per_eV_per_atom": 0.23, "mean_states_per_eV_per_atom_in_ranges_from_the_fermi_level": {"−1.5 to 0 eV": 0.14, "−0.3 to 0 eV": 0.2, "0 to 0.3 eV": 0.32, "0 to 1.5 eV": 0.53}, "shares_at_the_fermi_level_percent": {"Y 4d": 81, "Sb 5p": 11, "Se 4p": 2, "the rest": 5}, "states_at_the_fermi_level_per_eV_per_atom_of_its_element": {"Y 4d": 0.38, "Sb 5s": 0.002, "Sb 5p": 0.071, "Se 4p": 0.045}}, "structure": {"cell": {"a": 8.599, "b": 12.167, "c": 4.302}, "sites": [["Y", "4g", 0.2465, 0, 0], ["Y", "4j", 0, 0.2477, 0.5], ["Sb", "2c", 0.5, 0, 0.5], ["Sb", "4e", 0.25, 0.25, 0], ["Se", "2d", 0, 0, 0.5]], "relaxed_in": "r²SCAN+rVV10", "starting_structure": "a calculated one from the Alexandria database"}, "ground_state": {"method": "r²SCAN+rVV10", "program": "our DFT code", "energy_above_hull_meV_per_atom": 5, "magnetic_order": "none"}, "notes_on_the_results": {"notes": ["Part of Y 4d lies far down, among the s bands, which pull its lower mark down to −8.3 eV, so that isn't given as a value.", "Within 1.5 eV of the Fermi level the density of states, per eV and atom and averaged over about 0.1 eV, is highest (0.92) at the upper end of that range. Within 1.5 eV of the Fermi level it is lowest (0.069) at −0.85 eV."]}, "run_times": {"this_property": ["Our DFT code, r²SCAN+rVV10 single point with density of states (8 atoms, 200 k-points, 1,500-point k-mesh for the density of states): 26 s on 16 vCPUs (AMD EPYC)."]}}